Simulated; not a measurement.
{"formula": "SmCoGa5", "space_group": "P4/mmm", "property": "electric field gradients and quadrupole couplings", "method": {"name": "r²SCAN", "program": "our DFT code", "known_error": "In our tests on 74 crystals, 83 quadrupole couplings of various elements lay typically 10% from the measured ones, and within 25% four times in five, though small ones can be far off."}, "notes": ["The gradients are for atoms at rest. Vzz is the tensor's principal value of largest size. A coupling is the size of eQVzz/h, for the isotope's tabulated quadrupole moment Q (Stone, IAEA, INDC(NDS)-0833, 2021). A site's number counts its element's sites in the structure's order.", "In our tests on five metals of lanthanides with 4f in the core, each relaxed in both codes, our DFT code's and VASP's gradients at atoms other than the lanthanide and Pt differed by up to a quarter, and small ones and their asymmetries by more.", "Any hyperfine field from the 4f moments of Sm is left out.", "The remaining notes are on the crystal's structure and ground state.", "Sm is calculated as trivalent, with its 4f electrons held in the core, so their moment and levels are left out. Its PAW file is pslibrary's, regenerated with an added f projector that was set by agreement with VASP.", "r²SCAN puts the magnetic metals Cr, Fe and Co too low in energy beside many of their compounds, so one that has been made can seem unstable, most of all where that element is among its competing phases."], "caution": "Some of these results are doubtful; see the notes after them.", "values": {"sites": {"Sm": {"Vzz_1e21_V_per_m2": null}, "Co": {"Vzz_1e21_V_per_m2": -0.88, "asymmetry": 0.0, "isotope": "59Co", "quadrupole_coupling_size_MHz": 8.97, "highest_NQR_line_MHz": 1.92}, "Ga1": {"Vzz_1e21_V_per_m2": 5.68, "asymmetry": 0.0, "Vzz_axis": "along c", "isotope": "69Ga", "quadrupole_coupling_size_MHz": 23.5, "highest_NQR_line_MHz": 11.7}, "Ga2": {"Vzz_1e21_V_per_m2": 13.2, "asymmetry": 0.43, "Vzz_axis": "at right angles to c", "isotope": "69Ga", "quadrupole_coupling_size_MHz": 54.7, "highest_NQR_line_MHz": 28.2}}}, "structure": {"cell": {"a": 4.216, "c": 6.839}, "sites": [["Sm", "1a", 0, 0, 0], ["Co", "1b", 0, 0, 0.5], ["Ga", "1c", 0.5, 0.5, 0], ["Ga", "4i", 0, 0.5, 0.3147]], "relaxed_in": "r²SCAN", "starting_structure": "a calculated one from the Materials Project"}, "ground_state": {"method": "r²SCAN", "program": "our DFT code", "energy_above_hull_meV_per_atom": 8, "magnetic_order_without_4f_moments": "none"}, "notes_on_the_results": {"notes": ["In 10²¹ V/m², Vzz comes out as −0.27 (asymmetry 0.00) at Sm. That isn't given as a value, since the 4f electrons are frozen as a round shell, which leaves out their own gradient.", "By Löwdin's projections, Ga1's p orbital along the axis of Vzz holds 0.61 electrons, and the two across it 0.70 each on average; Ga2's p orbital along the axis of Vzz holds 0.51 electrons, and the two across it 0.77 each on average. These counts move charge from anions to cations, so they compare only between sites with like neighbours, and to about 0.03 electron. In our tests such counts followed large changes of a gradient, but not always those of about 10%.", "At Co, a coarser mesh of k-points may change the gradient by up to a quarter, or by 0.04 × 10²¹ V/m² where it is small."]}, "run_times": {"this_property": ["Our DFT code, r²SCAN single point with electric field gradients (7 atoms, 3,136 k-points): 15 s on 16 vCPUs (AMD EPYC).", "Our DFT code, r²SCAN single point with electric field gradients (7 atoms, 1,536 k-points): 26 s on 4 vCPUs (AMD EPYC).", "Our DFT code, r²SCAN single point (7 atoms, 720 k-points): 26 s on 4 vCPUs (AMD EPYC).", "Together these used 7.5 vCPU-minutes."]}}